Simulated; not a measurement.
{"material": "amorphous Fe₅₉B₂₉Sc₁₂", "nominal_atomic_percent": {"B": 29.0, "Fe": 59.0, "Sc": 12.0}, "how_its_cells_were_made": "The learned potential PET-OMat-S 1.0 cooled 4 melts of about 100 atoms (starting temperature 2600 to 2900 K) at 71 to 79 K/ps, with its pressure corrected to DFT's, to 45% of their starting temperature, and then to 300 K in a few ps. VASP, in r²SCAN at one k-point, with collinear spin from a ferromagnetic start, then relaxed each glass's atoms and volume at 0 K. So fast a quench leaves more disorder than a real glass has, and the composition may really crystallise or unmix.", "cell": "Number 2 of 4. One cell's values scatter about the glass's.", "atoms_in_the_cell": {"B": 30, "Fe": 60, "Sc": 12}, "structure": {"method": "A learned potential's quench, relaxed in r²SCAN by VASP.", "cubic_cell_side_angstrom": 10.39, "positions_angstrom": {"B": [[9.98, 10.05, 5.44], [2.99, 0.69, 7.03], [8.77, 5.03, 9.55], [3.84, 6.23, 7.46], [5.51, 9.42, 5.35], [4.9, 5.51, 8.75], [0.58, 10.35, 8.96], [6.62, 3.06, 0.1], [10.25, 9.08, 3.9], [2.35, 4.84, 4.23], [7.32, 1.38, 0.03], [8.54, 6.39, 0.24], [8.83, 3.07, 6.3], [8.07, 6.95, 6.62], [1.1, 7.01, 0.3], [1.82, 2.31, 2.14], [2.89, 7.82, 4.42], [6.17, 3.57, 1.68], [2.25, 1.16, 5.52], [2.68, 4.17, 5.79], [9.45, 0.92, 1.78], [3.5, 5.46, 1.05], [9.83, 7.42, 0.89], [4.71, 0.37, 9.59], [6.39, 8.57, 0.81], [0.0, 3.48, 7.04], [1.87, 5.8, 1.2], [7.2, 1.07, 3.57], [7.76, 2.92, 7.66], [2.49, 3.65, 8.79]], "Fe": [[9.18, 0.48, 10.16], [9.75, 9.28, 1.96], [6.72, 10.04, 9.47], [2.92, 5.66, 9.43], [6.63, 7.27, 5.04], [0.31, 4.02, 9.07], [8.28, 2.82, 4.35], [1.88, 2.67, 6.98], [4.65, 9.61, 0.88], [1.14, 8.55, 5.44], [7.78, 6.76, 8.64], [8.5, 2.88, 9.57], [2.99, 6.29, 2.96], [1.27, 4.31, 2.59], [6.87, 4.82, 3.2], [1.14, 0.31, 4.06], [5.33, 0.28, 3.56], [6.73, 3.78, 6.11], [4.36, 7.8, 6.12], [2.36, 6.32, 5.61], [10.28, 5.37, 0.85], [7.21, 9.41, 4.12], [10.18, 6.61, 9.11], [6.09, 1.97, 8.62], [9.06, 0.44, 3.74], [8.23, 8.41, 10.33], [8.87, 4.86, 7.47], [4.06, 4.12, 7.49], [5.53, 1.52, 1.15], [0.98, 0.71, 0.97], [9.72, 1.64, 7.97], [10.35, 1.82, 5.56], [10.27, 6.65, 6.47], [2.1, 3.64, 0.42], [2.68, 10.0, 9.63], [6.66, 4.39, 8.82], [2.06, 2.77, 4.33], [1.53, 5.13, 7.43], [8.93, 8.22, 5.21], [9.27, 4.48, 2.95], [3.71, 1.88, 8.6], [0.55, 8.86, 10.28], [3.37, 9.77, 5.21], [6.03, 2.67, 3.63], [1.34, 1.81, 9.25], [4.85, 10.2, 7.42], [6.11, 6.02, 7.08], [8.35, 5.5, 5.08], [3.07, 7.57, 0.53], [3.24, 1.4, 0.72], [1.07, 0.11, 6.93], [0.3, 4.35, 5.15], [7.36, 10.2, 1.68], [7.92, 4.54, 0.97], [6.73, 8.64, 6.98], [3.24, 1.05, 3.19], [7.93, 2.3, 1.87], [10.36, 2.3, 3.15], [10.19, 2.89, 0.91], [4.5, 3.77, 10.07]], "Sc": [[0.44, 6.72, 3.48], [7.51, 0.83, 6.14], [4.99, 8.1, 3.09], [9.32, 8.99, 7.8], [2.0, 7.98, 7.98], [4.97, 8.02, 8.95], [4.5, 2.11, 5.76], [3.91, 3.59, 2.48], [5.76, 6.06, 0.72], [7.99, 7.22, 2.54], [2.18, 9.09, 2.34], [4.75, 5.27, 4.91]]}}, "density": {"method": "The volume that VASP's r²SCAN gave after the learned potential's quench.", "known_error": "Against 31 measured amorphous metals it was 3% high on average, and its root-mean-square error in a change was 9%.", "g_per_cm3": 6.24}}